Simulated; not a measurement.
{"formula": "DyNiSn", "space_group": "Pnma", "property": "Bader charges", "method": {"name": "r²SCAN, with Bader's analysis of the density", "program": "our DFT code", "known_error": "In our tests on ten compounds of lanthanides with 4f in the core, our DFT code's charge on the lanthanide was 0.03 to 0.08 e higher than VASP's, and no other element's differed by more."}, "notes": ["A Bader charge is not an oxidation state: in a salt it's usually smaller, and in an alloy it also counts how the atoms share the space.", "Our own script averages the atoms' charges, and gives any maximum of the density on a bond between two like atoms of a non-metal or metalloid to those atoms.", "Electrons between the atoms, as in an electride, count as an atom's unless the density has a maximum there.", "The values leave out spin–orbit coupling.", "The remaining notes are on the crystal's structure and ground state.", "Dy is calculated as trivalent, with its 4f electrons held in the core, so their moment and levels are left out. Its PAW file is pslibrary's, regenerated with an added f projector that was set by agreement with VASP.", "The ground state's values with spin–orbit coupling are our DFT code's without it, plus the changes that VASP finds in r²SCAN, since our DFT code can't add it with our PAW files that hold 4f electrons in the core."], "caution": "The crystal's structure or ground state is in some doubt; see the notes after the results.", "values": {"mean_charges_e": {"Dy": 1.53, "Ni": -0.84, "Sn": -0.69}, "mean_basin_volumes_Å3": {"Dy": 17.1, "Ni": 18.1, "Sn": 25.0}}, "structure": {"cell": {"a": 7.116, "b": 4.446, "c": 7.613}, "sites": [["Dy", "4c", -0.0143, 0.25, 0.2027], ["Ni", "4c", 0.1994, 0.25, 0.5843], ["Sn", "4c", 0.31, 0.25, 0.9125]], "relaxed_in": "r²SCAN", "starting_structure": "a measured one from the Crystallography Open Database"}, "ground_state": {"method": "r²SCAN", "program": "our DFT code", "energy_above_hull_meV_per_atom": 0, "magnetic_order_without_4f_moments": "none"}, "notes_on_the_results": {"notes": ["The remaining notes are on the crystal's structure and ground state.", "Learned potentials relaxed some other structures of this formula and put them higher, and DFT didn't calculate them, so one may still be lower."]}, "run_times": {"this_property": ["Our DFT code, r²SCAN single point with Bader charges (12 atoms, 400 k-points): 17 s on 16 vCPUs (AMD EPYC)."]}}